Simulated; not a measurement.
{"material": "amorphous Hf₀.₆Ho₀.₄O₁.₈ on GaN", "family": "amorphous insulators on GaN and silicon carbide", "design": {"channel": "GaN", "host": "Hf", "guest": "Ho", "share": 0.4, "nitrogen": 0}, "what": "one cell of amorphous Hf₀.₆Ho₀.₄O₁.₈", "formula": "Hf21Ho14O63", "method": "Quenched from the melt with the learned potential PET-MAD, which also gave the vibrations, and relaxed with its cell in r²SCAN (our DFT code). The gap with vibrations is from one snapshot, so its difference from the gap at rest is noisy. A gap is at Γ. It passes over one filled level for every 20 anions, and up to as many empty ones that are spread over fewer than ten atoms. The optical permittivity is from r²SCAN in VASP.", "check_against_measurements": {"summary": "Barriers for holes were compared with 18 photoemission values from three groups, mostly of simple oxides on GaN. A change of insulator within one group's values was 0.63 eV off, against 1.03 eV for predicting no change, but among the metal oxides alone it was hardly better than predicting no change. Barriers for electrons failed the same check (1.6 eV off, no better than no change), and oxynitrides, the interface's own dipole and the other properties are unchecked.", "properties": {"barrier for holes": {"bar": "missed, with an error in a change of 0.63 eV, where 0.5 was allowed and predicting no change gives 1.03", "least_change_taken_as_resolved": "0.65 eV"}}, "failed": {"barrier for electrons": "an error in a change of 1.63 eV, against a bar of 0.50 and 1.60 for predicting no change"}}, "known_limit": "Against 12 measured cases on GaN and SiC, ten of this method's conduction edges were within about 0.8 eV, as often high as low. MgO's was about 3 eV too low, and that of an oxide of Al and Ti 1.5 eV too high. So a change in the barrier for electrons between insulators was no better than predicting none. Where our DFT code holds a lanthanide's 4f shell in the core, it uses pslibrary's PAW files with an added f projector. That projector was set by agreement with VASP, so a repeat in VASP isn't wholly independent.", "caveats": ["The learned potential treated Ho as Y. DFT has Ho with its 4f shell in the core, so the edges leave out any 4f levels.", "By our own rule, a cell is partly crystallised if its cations' strongest Bragg peak is over half a perfect crystal's. Glassy ones have 0.15 to 0.4 of it, and some lie between.", "The hybrid's gaps of these glasses can miss those of real films by about 2 eV either way. Silica's is 9.9 eV against a measured 8.9 (Afanas'ev and Stesmans, 2000), and MgO's barriers on GaN are 2.3 eV for holes and 0.1 for electrons, against a measured 1.2 and 2.8 (Supardan and colleagues, 2019)."], "quench_ps": 13.8, "partly_crystallised": false, "density_g_cm3": 8.985, "optical_permittivity_zz": 3.963, "gap_ev": {"r2scan": 4.752, "hse06": 5.814, "dielectric_dependent_pbe0": 6.59, "dielectric_dependent_pbe0_with_vibrations": 6.282}, "cations": {"Hf": {"anions_around": 6.429, "median_bond_angstrom": 2.105}, "Ho": {"anions_around": 7.214, "median_bond_angstrom": 2.321}}, "largest_force_left_ev_angstrom": 0.024, "structure_from_learned_potential": {"lattice_angstrom": [[11.013, 0.0, 0.0], [0.0, 11.013, 0.0], [0.0, 0.0, 11.013]], "sites_fractional": [["O", 0.9529, 0.6304, 0.865], ["Hf", 0.1344, 0.1981, 0.3059], ["Hf", 0.4497, 0.8303, 0.3305], ["Hf", 0.9209, 0.2625, 0.0018], ["O", 0.4373, 0.669, 0.2391], ["O", 0.295, 0.9316, 0.3421], ["O", 0.4665, 0.013, 0.7461], ["Hf", 0.9682, 0.4396, 0.2323], ["Hf", 0.8905, 0.0174, 0.2596], ["Ho", 0.5111, 0.1878, 0.5764], ["O", 0.235, 0.5334, 0.6808], ["O", 0.766, 0.8123, 0.8612], ["Hf", 0.5275, 0.441, 0.4041], ["Ho", 0.7243, 0.2688, 0.2396], ["O", 0.6236, 0.5607, 0.4981], ["O", 0.0116, 0.637, 0.6389], ["O", 0.4975, 0.015, 0.4529], ["O", 0.2819, 0.7612, 0.771], ["Hf", 0.2656, 0.5835, 0.2534], ["O", 0.9215, 0.1949, 0.3171], ["Ho", 0.4071, 0.1879, 0.8598], ["Hf", 0.3941, 0.8702, 0.8632], ["O", 0.7043, 0.0517, 0.2934], ["O", 0.1847, 0.5617, 0.9174], ["O", 0.5716, 0.9082, 0.9486], ["Ho", 0.9305, 0.3037, 0.5], ["O", 0.1204, 0.8795, 0.5037], ["O", 0.8304, 0.1225, 0.0971], ["O", 0.068, 0.2875, 0.1314], ["Hf", 0.6832, 0.9659, 0.4607], ["O", 0.0094, 0.1163, 0.9219], ["O", 0.2706, 0.1694, 0.1839], ["Ho", 0.6138, 0.4448, 0.7125], ["O", 0.9279, 0.1546, 0.6647], ["O", 0.5988, 0.451, 0.2274], ["O", 0.3132, 0.2072, 0.6715], ["Hf", 0.5192, 0.5506, 0.1032], ["O", 0.9339, 0.8882, 0.7245], ["O", 0.3065, 0.2025, 0.4191], ["O", 0.4311, 0.7027, 0.9545], ["O", 0.3335, 0.0068, 0.956], ["Ho", 0.782, 0.7276, 0.2319], ["O", 0.2007, 0.7448, 0.1757], ["O", 0.4695, 0.3777, 0.569], ["O", 0.3506, 0.4759, 0.383], ["Hf", 0.128, 0.8396, 0.3158], ["O", 0.7121, 0.6208, 0.738], ["O", 0.9233, 0.6097, 0.1743], ["Hf", 0.071, 0.5103, 0.7677], ["O", 0.0971, 0.3694, 0.3747], ["O", 0.2282, 0.217, 0.9392], ["Ho", 0.8986, 0.9503, 0.9352], ["O", 0.0704, 0.366, 0.6449], ["O", 0.1799, 0.6708, 0.3934], ["O", 0.6781, 0.0723, 0.6184], ["O", 0.8661, 0.9886, 0.4527], ["O", 0.0923, 0.1289, 0.4788], ["O", 0.739, 0.0627, 0.8636], ["Hf", 0.996, 0.9956, 0.5908], ["O", 0.6331, 0.8032, 0.3812], ["O", 0.4721, 0.5855, 0.6926], ["O", 0.7536, 0.3323, 0.6083], ["O", 0.1479, 0.0233, 0.6927], ["O", 0.4124, 0.7646, 0.5076], ["Hf", 0.6411, 0.0075, 0.0921], ["Ho", 0.4394, 0.1283, 0.2732], ["Hf", 0.5659, 0.7067, 0.5866], ["Ho", 0.1684, 0.0521, 0.046], ["O", 0.5069, 0.9433, 0.1976], ["Hf", 0.6237, 0.7, 0.902], ["Ho", 0.2075, 0.714, 0.5879], ["O", 0.053, 0.3718, 0.8978], ["Hf", 0.7658, 0.2061, 0.7409], ["O", 0.5653, 0.5199, 0.9212], ["Hf", 0.8706, 0.7167, 0.7293], ["O", 0.6539, 0.6807, 0.0837], ["Hf", 0.6432, 0.9465, 0.7598], ["O", 0.0797, 0.0229, 0.2368], ["O", 0.5375, 0.7917, 0.7579], ["Hf", 0.3567, 0.5753, 0.8311], ["O", 0.7041, 0.838, 0.6079], ["O", 0.8142, 0.3178, 0.8679], ["O", 0.1321, 0.5088, 0.1509], ["O", 0.7942, 0.8989, 0.1237], ["O", 0.3504, 0.3977, 0.8777], ["O", 0.0592, 0.8758, 0.0093], ["Ho", 0.0623, 0.6801, 0.0382], ["O", 0.9465, 0.8351, 0.2935], ["O", 0.3534, 0.4734, 0.1136], ["O", 0.5771, 0.2502, 0.7634], ["Ho", 0.2687, 0.0369, 0.5342], ["Ho", 0.2591, 0.37, 0.5378], ["Hf", 0.211, 0.388, 0.0122], ["O", 0.5696, 0.2611, 0.3818], ["O", 0.5711, 0.1727, 0.1158], ["O", 0.841, 0.3764, 0.1188], ["O", 0.8434, 0.4185, 0.3611], ["Ho", 0.1134, 0.2029, 0.7664]]}, "structure_after_r2scan": {"lattice_angstrom": [[10.974, 0.177, -0.084], [0.177, 11.101, 0.058], [-0.084, 0.058, 10.722]], "sites_fractional": [["O", 0.9513, 0.6331, 0.8631], ["Hf", 0.1407, 0.1994, 0.3092], ["Hf", 0.4527, 0.8327, 0.3241], ["Hf", 0.9198, 0.269, 0.004], ["O", 0.4422, 0.667, 0.2423], ["O", 0.2965, 0.9362, 0.3342], ["O", 0.4592, 0.0126, 0.7374], ["Hf", 0.9668, 0.4465, 0.2359], ["Hf", 0.8911, 0.024, 0.2604], ["Ho", 0.5043, 0.1841, 0.5771], ["O", 0.2355, 0.5298, 0.6789], ["O", 0.766, 0.811, 0.8615], ["Hf", 0.5238, 0.4339, 0.4073], ["Ho", 0.7176, 0.2655, 0.2339], ["O", 0.619, 0.5516, 0.5007], ["O", 0.0129, 0.6445, 0.6335], ["O", 0.4985, 0.0095, 0.4511], ["O", 0.2797, 0.7567, 0.7736], ["Hf", 0.2687, 0.586, 0.2507], ["O", 0.9061, 0.199, 0.3268], ["Ho", 0.4054, 0.1865, 0.863], ["Hf", 0.3905, 0.8687, 0.8618], ["O", 0.7011, 0.0494, 0.2888], ["O", 0.1841, 0.5609, 0.917], ["O", 0.568, 0.9038, 0.9455], ["Ho", 0.9272, 0.3066, 0.5025], ["O", 0.1301, 0.8812, 0.505], ["O", 0.8256, 0.1326, 0.0996], ["O", 0.0657, 0.2892, 0.1367], ["Hf", 0.6844, 0.9633, 0.4594], ["O", 0.0059, 0.1183, 0.9252], ["O", 0.2731, 0.1742, 0.181], ["Ho", 0.6128, 0.4409, 0.7146], ["O", 0.9277, 0.1524, 0.6676], ["O", 0.5987, 0.4422, 0.2296], ["O", 0.3082, 0.2076, 0.6749], ["Hf", 0.5235, 0.5526, 0.1061], ["O", 0.9332, 0.8899, 0.7259], ["O", 0.3123, 0.1971, 0.4239], ["O", 0.4354, 0.7026, 0.9569], ["O", 0.335, 0.0065, 0.9579], ["Ho", 0.7881, 0.7373, 0.2294], ["O", 0.2069, 0.7465, 0.1695], ["O", 0.4658, 0.3741, 0.5746], ["O", 0.3465, 0.4727, 0.384], ["Hf", 0.1327, 0.8427, 0.3114], ["O", 0.7115, 0.6187, 0.7354], ["O", 0.9262, 0.6165, 0.1699], ["Hf", 0.0701, 0.5138, 0.7651], ["O", 0.099, 0.3651, 0.3799], ["O", 0.224, 0.216, 0.9387], ["Ho", 0.9036, 0.9498, 0.9289], ["O", 0.0682, 0.3673, 0.6459], ["O", 0.1781, 0.673, 0.3899], ["O", 0.677, 0.0688, 0.6191], ["O", 0.8677, 0.9852, 0.4551], ["O", 0.0975, 0.127, 0.4839], ["O", 0.728, 0.059, 0.8747], ["Hf", 0.0025, 0.9955, 0.593], ["O", 0.637, 0.8001, 0.3804], ["O", 0.4695, 0.5864, 0.692], ["O", 0.747, 0.3255, 0.6056], ["O", 0.153, 0.0204, 0.7027], ["O", 0.4111, 0.7667, 0.5047], ["Hf", 0.6441, 0.013, 0.0806], ["Ho", 0.4428, 0.1244, 0.2714], ["Hf", 0.568, 0.7023, 0.5843], ["Ho", 0.1689, 0.0537, 0.0453], ["O", 0.511, 0.9444, 0.1906], ["Hf", 0.6268, 0.6971, 0.9002], ["Ho", 0.2144, 0.7096, 0.5861], ["O", 0.0497, 0.3759, 0.9005], ["Hf", 0.7613, 0.2008, 0.7421], ["O", 0.5628, 0.5184, 0.9191], ["Hf", 0.8663, 0.7215, 0.7207], ["O", 0.6607, 0.6756, 0.0857], ["Hf", 0.639, 0.9434, 0.7608], ["O", 0.0786, 0.031, 0.2363], ["O", 0.5349, 0.7918, 0.7537], ["Hf", 0.3596, 0.5712, 0.8367], ["O", 0.7083, 0.8326, 0.6091], ["O", 0.8058, 0.3185, 0.8663], ["O", 0.1338, 0.5084, 0.1538], ["O", 0.7989, 0.9043, 0.1147], ["O", 0.3498, 0.3911, 0.8792], ["O", 0.0637, 0.877, 0.01], ["Ho", 0.063, 0.6816, 0.0354], ["O", 0.9516, 0.8404, 0.2899], ["O", 0.3566, 0.4812, 0.1068], ["O", 0.5737, 0.2463, 0.7645], ["Ho", 0.2748, 0.0305, 0.5412], ["Ho", 0.256, 0.3683, 0.5408], ["Hf", 0.2114, 0.3859, 0.0148], ["O", 0.5674, 0.2544, 0.3827], ["O", 0.5657, 0.1754, 0.1082], ["O", 0.8372, 0.381, 0.124], ["O", 0.8552, 0.4423, 0.3744], ["Ho", 0.1119, 0.203, 0.7658]]}, "run_times": ["r²SCAN and HSE06 on the channel's crystal in our DFT code (4 atoms): 11 s on 16 vCPUs (Intel Xeon).", "melt, quench and vibrations of the glass with PET-MAD, 6 runs (98 atoms): 1,258 to 1,694 s each on 4 vCPUs (AMD EPYC).", "r²SCAN relaxation of the glass in our DFT code, 6 runs (98 atoms): 196 to 528 s each on 16 vCPUs (AMD EPYC, Intel Xeon).", "levels of the glass in our DFT code, once with HSE06 and twice with dielectric-dependent PBE0, 6 runs (98 atoms): 441 to 829 s each on 16 vCPUs (AMD EPYC, Intel Xeon).", "melt and quench of the insulator on the channel with PET-MAD, 10 runs (275 atoms): 1,005 to 2,086 s each on 16 vCPUs (AMD EPYC, Intel Xeon).", "r²SCAN relaxation of the stack in our DFT code, 10 runs (365 atoms): 457 to 1,437 s each on 16 vCPUs (Intel Xeon)."]}